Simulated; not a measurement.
{"formula": "CuSn(NH3)2(OH)6", "space_group": "P-1", "property": "electric field gradients and quadrupole couplings", "method": {"name": "r²SCAN+U+rVV10 (U = 3 eV on Cu)", "program": "dft", "known_error": "In our tests on 74 crystals, none a known magnet or with a U, 83 quadrupole couplings lay typically 10% from the measured ones, but small ones can be far off, and in four salts with nearly degenerate d orbitals Fe's Mössbauer splittings were mostly 1.6 to 3 times too large."}, "notes": ["The gradients are for atoms at rest. Vzz is the tensor's principal value of largest size. A coupling is the size of eQVzz/h, for the isotope's tabulated quadrupole moment Q (Stone, IAEA, INDC(NDS)-0833, 2021). A site's number counts its element's sites in the structure's order.", "Spin–orbit coupling is left out, which can move the gradients at and beside Sn. In our tests it moved some heavy elements' by next to nothing, and Bi's in Bi₂Se₃ by over half.", "The gradients are those of the magnetic state, whose order, uneven filling of the orbitals or slight distortion can give a site a gradient or an asymmetry that the structure's symmetry forbids. Where it makes a site's atoms differ, the largest is given. An NQR line leaves out the hyperfine field of that order, which would split it.", "Our tests had no ²H, and no ¹⁴N in a molecule. Where water or a CH₃, NH₃ or NH₄ group turns, a measured coupling is an average, and can be far smaller.", "The remaining notes are on the crystal's structure and ground state.", "In our tests on ten oxides and oxychlorides of divalent Cu, the gap in r²SCAN with a U missed measured ones by 0.4 eV on average, and was from 1.0 too narrow to 0.4 too wide.", "r²SCAN+U+rVV10 can choose the wrong magnetic order, or give one to a crystal that really has none."], "caution": "Some of these results are doubtful; see the notes after them.", "structure": {"cell": {"a": 4.805, "b": 5.53, "c": 6.551, "alpha": 107.05, "beta": 91.71, "gamma": 93.3}, "sites": [["N", "2i", 0.2549, 0.3109, 0.0531], ["H", "2i", 0.1839, 0.4754, 0.1469], ["H", "2i", 0.2299, 0.6528, 0.6296], ["H", "2i", 0.2885, 0.3383, 0.907], ["H", "2i", 0.3983, 0.9756, 0.2485], ["H", "2i", 0.4261, 0.2945, 0.5438], ["H", "2i", 0.4431, 0.292, 0.1202], ["Cu", "1a", 0, 0, 0], ["Sn", "1b", 0, 0, 0.5], ["O", "2i", 0.2123, 0.8859, 0.2171], ["O", "2i", 0.2474, 0.3303, 0.6091], ["O", "2i", 0.2785, 0.8353, 0.6549]], "relaxed_in": "r²SCAN+U+rVV10 (U = 3 eV on Cu)", "starting_structure": "a measured one from the Crystallography Open Database"}, "values": {"sites": {"N": {"Vzz_1e21_V_per_m2": -4.58, "asymmetry": 0.19, "isotope": "14N", "quadrupole_coupling_size_MHz": 2.26, "highest_NQR_line_MHz": 1.81}, "H1": {"Vzz_1e21_V_per_m2": 3.37, "asymmetry": 0.09, "isotope": "2H", "quadrupole_coupling_size_MHz": 0.233, "highest_NQR_line_MHz": 0.18}, "H2": {"Vzz_1e21_V_per_m2": 3.25, "asymmetry": 0.05, "isotope": "2H", "quadrupole_coupling_size_MHz": 0.224, "highest_NQR_line_MHz": 0.171}, "H3": {"Vzz_1e21_V_per_m2": 2.95, "asymmetry": 0.07, "isotope": "2H", "quadrupole_coupling_size_MHz": 0.204, "highest_NQR_line_MHz": 0.157}, "H4": {"Vzz_1e21_V_per_m2": 3.37, "asymmetry": 0.06, "isotope": "2H", "quadrupole_coupling_size_MHz": 0.233, "highest_NQR_line_MHz": 0.178}, "H5": {"Vzz_1e21_V_per_m2": 3.8, "asymmetry": 0.08, "isotope": "2H", "quadrupole_coupling_size_MHz": 0.262, "highest_NQR_line_MHz": 0.202}, "H6": {"Vzz_1e21_V_per_m2": 3.44, "asymmetry": 0.06, "isotope": "2H", "quadrupole_coupling_size_MHz": 0.238, "highest_NQR_line_MHz": 0.182}, "Cu": {"Vzz_1e21_V_per_m2": -11.1, "asymmetry": 0.28, "Vzz_axis": "at 89° to its shortest bond (to O)", "isotope": "63Cu", "quadrupole_coupling_size_MHz": 59.0, "highest_NQR_line_MHz": 29.9}, "Sn": {"Vzz_1e21_V_per_m2": 5.65, "asymmetry": 0.36}, "O1": {"Vzz_1e21_V_per_m2": 8.72, "asymmetry": 0.92, "isotope": "17O", "quadrupole_coupling_size_MHz": 5.4, "highest_NQR_line_MHz": 1.45}, "O2": {"Vzz_1e21_V_per_m2": 10.6, "asymmetry": 0.93, "isotope": "17O", "quadrupole_coupling_size_MHz": 6.58, "highest_NQR_line_MHz": 1.76}, "O3": {"Vzz_1e21_V_per_m2": 9.26, "asymmetry": 0.76, "isotope": "17O", "quadrupole_coupling_size_MHz": 5.73, "highest_NQR_line_MHz": 1.58}}}, "ground_state": {"method": "r²SCAN+U+rVV10", "program": "dft", "energy_above_hull_meV_per_atom": 12, "magnetic_order": "antiferromagnetic"}, "notes_on_the_results": {"notes": ["By Löwdin's projections, Cu's d orbitals hold 9.30 electrons, and dxy + dx²−y² − (dxz + dyz)/2 − dz² is −0.63, with z along the axis of Vzz. These counts move charge from anions to cations, so they compare only between sites with like neighbours, and to about 0.03 electron. A positive imbalance makes Vzz more positive, but uneven p orbitals, which aren't counted, often outweigh it.", "Where the asymmetry is near 1, Vzz's sign and axis say little.", "The remaining notes are on the crystal's structure and ground state.", "The lowest calculated mixture of competing phases rests on the fitted energy of Cu, with which that metal's compounds are usually off by 0.1 eV for each of its atoms, and seldom by over 0.3. Alloys and other metal-rich compounds of Cu are left out in r²SCAN+U+rVV10, and one of them might lower the mixture.", "The electrons with a U may settle in several states, and this is the lowest that a search found in this cell."]}, "run_times": {"this_property": ["r²SCAN+U+rVV10 single point with electric field gradients (44 atoms, 120 k-points, spin-polarised): 39 s on 16 vCPUs (AMD EPYC).", "r²SCAN+U+rVV10 single point (44 atoms, 120 k-points, spin-polarised): 45 s on 16 vCPUs (AMD EPYC).", "Together these used 22 vCPU-minutes."]}}